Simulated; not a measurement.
{"material": "amorphous Hf₀.₈Nb₀.₂O₂.₁ on 4H-SiC", "family": "amorphous insulators on GaN and silicon carbide", "design": {"channel": "4H-SiC", "host": "Hf", "guest": "Nb", "share": 0.2, "nitrogen": 0}, "what": "one periodic stack of amorphous Hf₀.₈Nb₀.₂O₂.₁ and 4H-SiC(0001), with two interfaces", "formula": "Hf24Nb6C120H24O75Si120", "method": "Quenched from the melt with the learned potential PET-MAD, and partly relaxed in r²SCAN with the channel's inner planes held. The barriers use this stack's line-up, HSE06 edges for the channel, and dielectric-dependent PBE0 edges for the vibrating glass. The channel is two mirrored halves, whose backs are capped with hydrogen and face each other across a gap.", "check_against_measurements": {"summary": "Barriers for holes were compared with 18 photoemission values from three groups, mostly of simple oxides on GaN. A change of insulator within one group's values was 0.63 eV off, against 1.03 eV for predicting no change, but among the metal oxides alone it was hardly better than predicting no change. Barriers for electrons failed the same check (1.6 eV off, no better than no change), and oxynitrides, the interface's own dipole and the other properties are unchecked.", "properties": {"barrier for holes": {"bar": "missed, with an error in a change of 0.63 eV, where 0.5 was allowed and predicting no change gives 1.03", "least_change_taken_as_resolved": "0.65 eV"}}, "failed": {"barrier for electrons": "an error in a change of 1.63 eV, against a bar of 0.50 and 1.60 for predicting no change"}}, "known_limit": "Against 12 measured cases on GaN and SiC, ten of this method's conduction edges were within about 0.8 eV, as often high as low. MgO's was about 3 eV too low, and that of an oxide of Al and Ti 1.5 eV too high. So a change in the barrier for electrons between insulators was no better than predicting none.", "caveats": ["By our own rule, a cell is partly crystallised if its cations' strongest Bragg peak is over half a perfect crystal's. Glassy ones have 0.15 to 0.4 of it, and some lie between.", "The hybrid's gaps of these glasses can miss those of real films by about 2 eV either way. Silica's is 9.9 eV against a measured 8.9 (Afanas'ev and Stesmans, 2000), and MgO's barriers on GaN are 2.3 eV for holes and 0.1 for electrons, against a measured 1.2 and 2.8 (Supardan and colleagues, 2019)."], "against_photoemission": "This very pair wasn't compared. In the check's HfO₂ on 4H-SiC, the insulator's conduction edge over the channel's valence edge is 0.23 eV above one group's measured value, and the barrier for holes is 0.57 eV above one group's measured value. This design may miss by another amount.", "quench_ps": 14.1, "partly_crystallised": false, "strongest_bragg_peak_of_the_cations": 0.458, "barriers_ev": {"electrons": -0.118, "holes": 2.529}, "r2scan_gap_at_one_k_point_ev": 1.953, "largest_force_left_ev_angstrom": 0.089, "structure_from_learned_potential": {"lattice_angstrom": [[9.228, 5.328, 0.0], [-9.228, 5.328, 0.0], [0.0, 0.0, 43.688]], "sites_fractional": [["Si", 0.996, 0.4982, 0.6279], ["Si", 0.1639, 0.8358, 0.6281], ["Si", 0.997, 0.9973, 0.6278], ["Si", 0.1638, 0.3356, 0.6269], ["Si", 0.3347, 0.6714, 0.6269], ["Si", 0.3319, 0.1686, 0.6278], ["Si", 0.4961, 0.4994, 0.6275], ["Si", 0.6654, 0.8374, 0.6284], ["Si", 0.4974, 0.0017, 0.6277], ["Si", 0.6637, 0.3357, 0.6276], ["Si", 0.835, 0.667, 0.6285], ["Si", 0.8339, 0.168, 0.6274], ["C", 0.1652, 0.668, 0.6143], ["C", 0.3311, 0.001, 0.6134], ["C", 0.1635, 0.1665, 0.6138], ["C", 0.3325, 0.5029, 0.6126], ["C", 0.5002, 0.8362, 0.6127], ["C", 0.4982, 0.3349, 0.6127], ["C", 0.666, 0.6683, 0.615], ["C", 0.8323, 0.9999, 0.613], ["C", 0.6654, 0.1687, 0.6139], ["C", 0.831, 0.5003, 0.6129], ["C", 0.9982, 0.8332, 0.6128], ["C", 0.9982, 0.3345, 0.6125], ["Si", 0.1663, 0.6669, 0.5702], ["Si", 0.3328, 0.0, 0.57], ["Si", 0.1658, 0.1663, 0.5701], ["Si", 0.3333, 0.5006, 0.5696], ["Si", 0.5003, 0.8339, 0.5697], ["Si", 0.4998, 0.3337, 0.5697], ["Si", 0.6667, 0.667, 0.5706], ["Si", 0.8331, 0.9997, 0.5699], ["Si", 0.6665, 0.1672, 0.5702], ["Si", 0.8328, 0.5, 0.5699], ["Si", 0.9996, 0.8332, 0.5698], ["Si", 0.9995, 0.3335, 0.5697], ["C", 0.1667, 0.5, 0.5554], ["C", 0.3333, 0.8333, 0.5554], ["C", 0.1667, 1.0, 0.5554], ["C", 0.3333, 0.3333, 0.5554], ["C", 0.5, 0.6667, 0.5554], ["C", 0.5, 0.1667, 0.5554], ["C", 0.6667, 0.5, 0.5554], ["C", 0.8333, 0.8333, 0.5554], ["C", 0.6667, 1.0, 0.5554], ["C", 0.8333, 0.3333, 0.5554], ["C", 0.0, 0.6667, 0.5554], ["C", 0.0, 0.1667, 0.5554], ["Si", 0.1667, 0.5, 0.512], ["Si", 0.3333, 0.8333, 0.512], ["Si", 0.1667, 1.0, 0.512], ["Si", 0.3333, 0.3333, 0.512], ["Si", 0.5, 0.6667, 0.512], ["Si", 0.5, 0.1667, 0.512], ["Si", 0.6667, 0.5, 0.512], ["Si", 0.8333, 0.8333, 0.512], ["Si", 0.6667, 1.0, 0.512], ["Si", 0.8333, 0.3333, 0.512], ["Si", 0.0, 0.6667, 0.512], ["Si", 0.0, 0.1667, 0.512], ["C", 0.1667, 0.6667, 0.4976], ["C", 0.3333, 0.0, 0.4976], ["C", 0.1667, 0.1667, 0.4976], ["C", 0.3333, 0.5, 0.4976], ["C", 0.5, 0.8333, 0.4976], ["C", 0.5, 0.3333, 0.4976], ["C", 0.6667, 0.6667, 0.4976], ["C", 0.8333, 0.0, 0.4976], ["C", 0.6667, 0.1667, 0.4976], ["C", 0.8333, 0.5, 0.4976], ["C", 0.0, 0.8333, 0.4976], ["C", 0.0, 0.3333, 0.4976], ["Si", 0.1667, 0.6667, 0.4544], ["Si", 0.3333, 0.0, 0.4544], ["Si", 0.1667, 0.1667, 0.4544], ["Si", 0.3333, 0.5, 0.4544], ["Si", 0.5, 0.8333, 0.4544], ["Si", 0.5, 0.3333, 0.4544], ["Si", 0.6667, 0.6667, 0.4544], ["Si", 0.8333, 0.0, 0.4544], ["Si", 0.6667, 0.1667, 0.4544], ["Si", 0.8333, 0.5, 0.4544], ["Si", 0.0, 0.8333, 0.4544], ["Si", 0.0, 0.3333, 0.4544], ["C", 1.0, 0.5, 0.4401], ["C", 0.1667, 0.8333, 0.4401], ["C", 0.0, 0.0, 0.4401], ["C", 0.1667, 0.3333, 0.4401], ["C", 0.3333, 0.6667, 0.4401], ["C", 0.3333, 0.1667, 0.4401], ["C", 0.5, 0.5, 0.4401], ["C", 0.6667, 0.8333, 0.4401], ["C", 0.5, 1.0, 0.4401], ["C", 0.6667, 0.3333, 0.4401], ["C", 0.8333, 0.6667, 0.4401], ["C", 0.8333, 0.1667, 0.4401], ["Si", 1.0, 0.5, 0.3967], ["Si", 0.1667, 0.8333, 0.3967], ["Si", 0.0, 0.0, 0.3967], ["Si", 0.1667, 0.3333, 0.3967], ["Si", 0.3333, 0.6667, 0.3967], ["Si", 0.3333, 0.1667, 0.3967], ["Si", 0.5, 0.5, 0.3967], ["Si", 0.6667, 0.8333, 0.3967], ["Si", 0.5, 1.0, 0.3967], ["Si", 0.6667, 0.3333, 0.3967], ["Si", 0.8333, 0.6667, 0.3967], ["Si", 0.8333, 0.1667, 0.3967], ["C", 0.1667, 0.6667, 0.3823], ["C", 0.3333, 0.0, 0.3823], ["C", 0.1667, 0.1667, 0.3823], ["C", 0.3333, 0.5, 0.3823], ["C", 0.5, 0.8333, 0.3823], ["C", 0.5, 0.3333, 0.3823], ["C", 0.6667, 0.6667, 0.3823], ["C", 0.8333, 0.0, 0.3823], ["C", 0.6667, 0.1667, 0.3823], ["C", 0.8333, 0.5, 0.3823], ["C", 0.0, 0.8333, 0.3823], ["C", 0.0, 0.3333, 0.3823], ["H", 0.1667, 0.6667, 0.3578], ["H", 0.3333, 0.0, 0.3578], ["H", 0.1667, 0.1667, 0.3578], ["H", 0.3333, 0.5, 0.3578], ["H", 0.5, 0.8333, 0.3578], ["H", 0.5, 0.3333, 0.3578], ["H", 0.6667, 0.6667, 0.3578], ["H", 0.8333, 0.0, 0.3578], ["H", 0.6667, 0.1667, 0.3578], ["H", 0.8333, 0.5, 0.3578], ["H", 0.0, 0.8333, 0.3578], ["H", 0.0, 0.3333, 0.3578], ["Si", 0.0014, 0.5031, 0.9994], ["Si", 0.1691, 0.8366, 0.998], ["Si", 0.0015, 0.0049, 0.0006], ["Si", 0.1658, 0.3363, 0.0007], ["Si", 0.3395, 0.6728, 0.9982], ["Si", 0.3294, 0.1709, 0.999], ["Si", 0.5024, 0.5036, 0.999], ["Si", 0.669, 0.8383, 0.0008], ["Si", 0.5029, 0.0062, 0.0016], ["Si", 0.6647, 0.3331, 0.0017], ["Si", 0.8328, 0.6675, 0.999], ["Si", 0.8319, 0.168, 0.9998], ["C", 0.1705, 0.6705, 0.013], ["C", 0.3321, 0.0042, 0.0137], ["C", 0.1657, 0.17, 0.0151], ["C", 0.3353, 0.504, 0.0131], ["C", 0.5016, 0.8368, 0.0148], ["C", 0.4974, 0.3354, 0.0141], ["C", 0.668, 0.6692, 0.0141], ["C", 0.835, 0.0031, 0.0147], ["C", 0.6687, 0.17, 0.0156], ["C", 0.8341, 0.5028, 0.0141], ["C", 0.0007, 0.8347, 0.0128], ["C", 0.9993, 0.3358, 0.014], ["Si", 0.1678, 0.6677, 0.0569], ["Si", 0.3326, 0.0007, 0.0572], ["Si", 0.1666, 0.1671, 0.0579], ["Si", 0.3339, 0.501, 0.0571], ["Si", 0.4999, 0.8334, 0.0577], ["Si", 0.4989, 0.3335, 0.0574], ["Si", 0.6669, 0.6668, 0.0574], ["Si", 0.8336, 0.0006, 0.0577], ["Si", 0.6672, 0.1671, 0.0581], ["Si", 0.8337, 0.5008, 0.0574], ["Si", 0.0001, 0.8333, 0.057], ["Si", 0.9997, 0.3337, 0.0574], ["C", 0.1667, 0.5, 0.0719], ["C", 0.3333, 0.8333, 0.0719], ["C", 0.1667, 1.0, 0.0719], ["C", 0.3333, 0.3333, 0.0719], ["C", 0.5, 0.6667, 0.0719], ["C", 0.5, 0.1667, 0.0719], ["C", 0.6667, 0.5, 0.0719], ["C", 0.8333, 0.8333, 0.0719], ["C", 0.6667, 1.0, 0.0719], ["C", 0.8333, 0.3333, 0.0719], ["C", 0.0, 0.6667, 0.0719], ["C", 0.0, 0.1667, 0.0719], ["Si", 0.1667, 0.5, 0.1153], ["Si", 0.3333, 0.8333, 0.1153], ["Si", 0.1667, 1.0, 0.1153], ["Si", 0.3333, 0.3333, 0.1153], ["Si", 0.5, 0.6667, 0.1153], ["Si", 0.5, 0.1667, 0.1153], ["Si", 0.6667, 0.5, 0.1153], ["Si", 0.8333, 0.8333, 0.1153], ["Si", 0.6667, 1.0, 0.1153], ["Si", 0.8333, 0.3333, 0.1153], ["Si", 0.0, 0.6667, 0.1153], ["Si", 0.0, 0.1667, 0.1153], ["C", 0.1667, 0.6667, 0.1297], ["C", 0.3333, 0.0, 0.1297], ["C", 0.1667, 0.1667, 0.1297], ["C", 0.3333, 0.5, 0.1297], ["C", 0.5, 0.8333, 0.1297], ["C", 0.5, 0.3333, 0.1297], ["C", 0.6667, 0.6667, 0.1297], ["C", 0.8333, 0.0, 0.1297], ["C", 0.6667, 0.1667, 0.1297], ["C", 0.8333, 0.5, 0.1297], ["C", 0.0, 0.8333, 0.1297], ["C", 0.0, 0.3333, 0.1297], ["Si", 0.1667, 0.6667, 0.1729], ["Si", 0.3333, 0.0, 0.1729], ["Si", 0.1667, 0.1667, 0.1729], ["Si", 0.3333, 0.5, 0.1729], ["Si", 0.5, 0.8333, 0.1729], ["Si", 0.5, 0.3333, 0.1729], ["Si", 0.6667, 0.6667, 0.1729], ["Si", 0.8333, 0.0, 0.1729], ["Si", 0.6667, 0.1667, 0.1729], ["Si", 0.8333, 0.5, 0.1729], ["Si", 0.0, 0.8333, 0.1729], ["Si", 0.0, 0.3333, 0.1729], ["C", 1.0, 0.5, 0.1872], ["C", 0.1667, 0.8333, 0.1872], ["C", 0.0, 0.0, 0.1872], ["C", 0.1667, 0.3333, 0.1872], ["C", 0.3333, 0.6667, 0.1872], ["C", 0.3333, 0.1667, 0.1872], ["C", 0.5, 0.5, 0.1872], ["C", 0.6667, 0.8333, 0.1872], ["C", 0.5, 1.0, 0.1872], ["C", 0.6667, 0.3333, 0.1872], ["C", 0.8333, 0.6667, 0.1872], ["C", 0.8333, 0.1667, 0.1872], ["Si", 1.0, 0.5, 0.2305], ["Si", 0.1667, 0.8333, 0.2305], ["Si", 0.0, 0.0, 0.2305], ["Si", 0.1667, 0.3333, 0.2305], ["Si", 0.3333, 0.6667, 0.2305], ["Si", 0.3333, 0.1667, 0.2305], ["Si", 0.5, 0.5, 0.2305], ["Si", 0.6667, 0.8333, 0.2305], ["Si", 0.5, 1.0, 0.2305], ["Si", 0.6667, 0.3333, 0.2305], ["Si", 0.8333, 0.6667, 0.2305], ["Si", 0.8333, 0.1667, 0.2305], ["C", 0.1667, 0.6667, 0.245], ["C", 0.3333, 0.0, 0.245], ["C", 0.1667, 0.1667, 0.245], ["C", 0.3333, 0.5, 0.245], ["C", 0.5, 0.8333, 0.245], ["C", 0.5, 0.3333, 0.245], ["C", 0.6667, 0.6667, 0.245], ["C", 0.8333, 0.0, 0.245], ["C", 0.6667, 0.1667, 0.245], ["C", 0.8333, 0.5, 0.245], ["C", 0.0, 0.8333, 0.245], ["C", 0.0, 0.3333, 0.245], ["H", 0.1667, 0.6667, 0.2695], ["H", 0.3333, 0.0, 0.2695], ["H", 0.1667, 0.1667, 0.2695], ["H", 0.3333, 0.5, 0.2695], ["H", 0.5, 0.8333, 0.2695], ["H", 0.5, 0.3333, 0.2695], ["H", 0.6667, 0.6667, 0.2695], ["H", 0.8333, 0.0, 0.2695], ["H", 0.6667, 0.1667, 0.2695], ["H", 0.8333, 0.5, 0.2695], ["H", 0.0, 0.8333, 0.2695], ["H", 0.0, 0.3333, 0.2695], ["O", 0.2917, 0.9719, 0.7927], ["Nb", 0.544, 0.7578, 0.8075], ["O", 0.1394, 0.6798, 0.839], ["O", 0.3631, 0.6873, 0.9603], ["Hf", 0.1423, 0.3035, 0.7464], ["O", 0.1856, 0.4963, 0.7254], ["Hf", 0.8493, 0.0263, 0.6943], ["Hf", 0.3646, 0.8914, 0.9333], ["O", 0.4904, 0.6744, 0.7187], ["O", 0.8731, 0.3637, 0.8464], ["O", 0.6505, 0.5595, 0.7761], ["Nb", 0.0235, 0.8391, 0.6975], ["O", 0.8949, 0.1541, 0.772], ["O", 0.8056, 0.4235, 0.9084], ["O", 0.8208, 0.1559, 0.9629], ["O", 0.8523, 0.6654, 0.6659], ["Hf", 0.5303, 0.6941, 0.9314], ["Hf", 0.4848, 0.9995, 0.8155], ["Hf", 0.3471, 0.0017, 0.7464], ["Nb", 0.1097, 0.8344, 0.8136], ["O", 0.1655, 0.4429, 0.8396], ["O", 0.6275, 0.5989, 0.9067], ["O", 0.5183, 0.5178, 0.9609], ["O", 0.8109, 0.3243, 0.7239], ["Hf", 0.7226, 0.6055, 0.8173], ["O", 0.9953, 0.9089, 0.7996], ["Hf", 0.8641, 0.0002, 0.8052], ["Hf", 0.9695, 0.2628, 0.8712], ["O", 0.3293, 0.2988, 0.8434], ["O", 0.1624, 0.963, 0.7263], ["Hf", 0.0086, 0.4986, 0.8113], ["O", 0.1319, 0.0214, 0.9089], ["O", 0.0133, 0.1564, 0.7194], ["Hf", 0.2654, 0.6417, 0.8681], ["Hf", 0.271, 0.654, 0.7593], ["O", 0.6511, 0.4569, 0.85], ["O", 0.17, 0.3536, 0.6638], ["O", 0.3913, 0.0355, 0.9038], ["O", 0.8016, 0.8825, 0.9121], ["O", 0.8292, 0.6632, 0.9604], ["O", 0.3931, 0.5789, 0.7836], ["O", 0.3058, 0.179, 0.9616], ["O", 0.6778, 0.0054, 0.7196], ["O", 0.7588, 0.1584, 0.8879], ["Hf", 0.6693, 0.4654, 0.9329], ["O", 0.4844, 0.566, 0.8323], ["O", 0.1853, 0.9504, 0.8484], ["O", 0.9793, 0.4892, 0.6649], ["O", 0.9789, 0.6692, 0.7173], ["O", 0.6639, 0.8538, 0.6664], ["Hf", 0.3166, 0.502, 0.6904], ["O", 0.0093, 0.0131, 0.9626], ["O", 0.8432, 0.835, 0.7164], ["O", 0.502, 0.1411, 0.8482], ["O", 0.1501, 0.8423, 0.6657], ["O", 0.658, 0.3479, 0.6658], ["O", 0.6597, 0.5036, 0.7145], ["O", 0.9729, 0.1362, 0.8382], ["Hf", 0.6843, 0.2972, 0.8711], ["O", 0.9842, 0.9776, 0.6659], ["Nb", 0.2876, 0.4043, 0.8125], ["O", 0.3275, 0.3535, 0.7197], ["O", 0.6544, 0.3328, 0.9649], ["O", 0.291, 0.2956, 0.9007], ["O", 0.4911, 0.9909, 0.6649], ["O", 0.0846, 0.4618, 0.8917], ["Nb", 0.7589, 0.2133, 0.7589], ["O", 0.1268, 0.6865, 0.7805], ["O", 0.6694, 0.993, 0.8156], ["O", 0.4714, 0.1728, 0.7238], ["O", 0.5319, 0.3202, 0.8983], ["O", 0.9894, 0.1748, 0.912], ["Hf", 0.9522, 0.8496, 0.9284], ["O", 0.3437, 0.8294, 0.727], ["O", 0.5615, 0.1115, 0.7741], ["O", 0.3964, 0.5878, 0.8926], ["O", 0.0051, 0.5079, 0.9624], ["O", 0.2285, 0.7254, 0.905], ["O", 0.8428, 0.1611, 0.6642], ["O", 0.5061, 0.0132, 0.9649], ["Hf", 0.8363, 0.4875, 0.6944], ["O", 0.4781, 0.4874, 0.6654], ["O", 0.9617, 0.7044, 0.9044], ["O", 0.4345, 0.8002, 0.841], ["Hf", 0.5065, 0.8634, 0.6954], ["O", 0.3507, 0.6808, 0.6652], ["O", 0.1754, 0.838, 0.96], ["Hf", 0.3066, 0.1146, 0.8771], ["Hf", 0.0207, 0.5676, 0.9196], ["O", 0.6722, 0.8415, 0.9634], ["O", 0.1271, 0.4367, 0.7826], ["Hf", 0.6646, 0.6737, 0.738], ["O", 0.8275, 0.367, 0.7851], ["O", 0.1632, 0.3281, 0.9629], ["O", 0.7311, 0.7938, 0.829], ["O", 0.4301, 0.8267, 0.7837], ["O", 0.3431, 0.1798, 0.6646], ["O", 0.233, 0.2606, 0.7833], ["O", 0.918, 0.6378, 0.815], ["Hf", 0.4781, 0.3177, 0.6956], ["Hf", 0.7598, 0.037, 0.9253], ["O", 0.5426, 0.8797, 0.9158], ["Nb", 0.1678, 0.1981, 0.9337], ["Hf", 0.4767, 0.4623, 0.8752], ["O", 0.6822, 0.8231, 0.7737]]}, "structure_after_r2scan": {"lattice_angstrom": [[9.228, 5.328, 0.0], [-9.228, 5.328, 0.0], [0.0, 0.0, 43.688]], "sites_fractional": [["Si", 0.997, 0.4955, 0.6276], ["Si", 0.1648, 0.8333, 0.6276], ["Si", 0.9981, 0.9943, 0.6273], ["Si", 0.1645, 0.3329, 0.6266], ["Si", 0.3357, 0.6685, 0.627], ["Si", 0.3332, 0.1658, 0.6275], ["Si", 0.4977, 0.4962, 0.6274], ["Si", 0.6662, 0.8345, 0.6281], ["Si", 0.498, 0.9983, 0.6278], ["Si", 0.665, 0.3325, 0.6271], ["Si", 0.8362, 0.6641, 0.6284], ["Si", 0.835, 0.1652, 0.6272], ["C", 0.1663, 0.6657, 0.6144], ["C", 0.3322, 0.9986, 0.6134], ["C", 0.1647, 0.1643, 0.6138], ["C", 0.3337, 0.5005, 0.6127], ["C", 0.5006, 0.8336, 0.6128], ["C", 0.4994, 0.3323, 0.6126], ["C", 0.667, 0.6659, 0.6152], ["C", 0.8331, 0.9974, 0.6129], ["C", 0.6661, 0.1656, 0.614], ["C", 0.8319, 0.4978, 0.6128], ["C", 0.9991, 0.8306, 0.6126], ["C", 0.999, 0.3321, 0.6124], ["Si", 0.1665, 0.6665, 0.5702], ["Si", 0.333, 0.9996, 0.57], ["Si", 0.166, 0.1659, 0.57], ["Si", 0.3336, 0.5003, 0.5696], ["Si", 0.5003, 0.8334, 0.5697], ["Si", 0.5, 0.3332, 0.5696], ["Si", 0.6669, 0.6666, 0.5705], ["Si", 0.8332, 0.9993, 0.5698], ["Si", 0.6665, 0.1665, 0.5701], ["Si", 0.8329, 0.4995, 0.5698], ["Si", 0.9997, 0.8327, 0.5696], ["Si", 0.9996, 0.333, 0.5696], ["C", 0.1667, 0.5, 0.5554], ["C", 0.3333, 0.8333, 0.5554], ["C", 0.1667, 1.0, 0.5554], ["C", 0.3333, 0.3333, 0.5554], ["C", 0.5, 0.6667, 0.5554], ["C", 0.5, 0.1667, 0.5554], ["C", 0.6667, 0.5, 0.5554], ["C", 0.8333, 0.8333, 0.5554], ["C", 0.6667, 1.0, 0.5554], ["C", 0.8333, 0.3333, 0.5554], ["C", 0.0, 0.6667, 0.5554], ["C", 0.0, 0.1667, 0.5554], ["Si", 0.1667, 0.5, 0.512], ["Si", 0.3333, 0.8333, 0.512], ["Si", 0.1667, 1.0, 0.512], ["Si", 0.3333, 0.3333, 0.512], ["Si", 0.5, 0.6667, 0.512], ["Si", 0.5, 0.1667, 0.512], ["Si", 0.6667, 0.5, 0.512], ["Si", 0.8333, 0.8333, 0.512], ["Si", 0.6667, 1.0, 0.512], ["Si", 0.8333, 0.3333, 0.512], ["Si", 0.0, 0.6667, 0.512], ["Si", 0.0, 0.1667, 0.512], ["C", 0.1667, 0.6667, 0.4976], ["C", 0.3333, 0.0, 0.4976], ["C", 0.1667, 0.1667, 0.4976], ["C", 0.3333, 0.5, 0.4976], ["C", 0.5, 0.8333, 0.4976], ["C", 0.5, 0.3333, 0.4976], ["C", 0.6667, 0.6667, 0.4976], ["C", 0.8333, 0.0, 0.4976], ["C", 0.6667, 0.1667, 0.4976], ["C", 0.8333, 0.5, 0.4976], ["C", 0.0, 0.8333, 0.4976], ["C", 0.0, 0.3333, 0.4976], ["Si", 0.1667, 0.6667, 0.4544], ["Si", 0.3333, 0.0, 0.4544], ["Si", 0.1667, 0.1667, 0.4544], ["Si", 0.3333, 0.5, 0.4544], ["Si", 0.5, 0.8333, 0.4544], ["Si", 0.5, 0.3333, 0.4544], ["Si", 0.6667, 0.6667, 0.4544], ["Si", 0.8333, 0.0, 0.4544], ["Si", 0.6667, 0.1667, 0.4544], ["Si", 0.8333, 0.5, 0.4544], ["Si", 0.0, 0.8333, 0.4544], ["Si", 0.0, 0.3333, 0.4544], ["C", 1.0, 0.5, 0.4401], ["C", 0.1667, 0.8333, 0.4401], ["C", 0.0, 0.0, 0.4401], ["C", 0.1667, 0.3333, 0.4401], ["C", 0.3333, 0.6667, 0.4401], ["C", 0.3333, 0.1667, 0.4401], ["C", 0.5, 0.5, 0.4401], ["C", 0.6667, 0.8333, 0.4401], ["C", 0.5, 1.0, 0.4401], ["C", 0.6667, 0.3333, 0.4401], ["C", 0.8333, 0.6667, 0.4401], ["C", 0.8333, 0.1667, 0.4401], ["Si", 1.0, 0.5, 0.3967], ["Si", 0.1667, 0.8333, 0.3967], ["Si", 0.0, 0.0, 0.3967], ["Si", 0.1667, 0.3333, 0.3967], ["Si", 0.3333, 0.6667, 0.3967], ["Si", 0.3333, 0.1667, 0.3967], ["Si", 0.5, 0.5, 0.3967], ["Si", 0.6667, 0.8333, 0.3967], ["Si", 0.5, 1.0, 0.3967], ["Si", 0.6667, 0.3333, 0.3967], ["Si", 0.8333, 0.6667, 0.3967], ["Si", 0.8333, 0.1667, 0.3967], ["C", 0.1667, 0.6667, 0.3823], ["C", 0.3333, 0.0, 0.3823], ["C", 0.1667, 0.1667, 0.3823], ["C", 0.3333, 0.5, 0.3823], ["C", 0.5, 0.8333, 0.3823], ["C", 0.5, 0.3333, 0.3823], ["C", 0.6667, 0.6667, 0.3823], ["C", 0.8333, 0.0, 0.3823], ["C", 0.6667, 0.1667, 0.3823], ["C", 0.8333, 0.5, 0.3823], ["C", 0.0, 0.8333, 0.3823], ["C", 0.0, 0.3333, 0.3823], ["H", 0.1667, 0.6667, 0.3578], ["H", 0.3333, 0.0, 0.3578], ["H", 0.1667, 0.1667, 0.3578], ["H", 0.3333, 0.5, 0.3578], ["H", 0.5, 0.8333, 0.3578], ["H", 0.5, 0.3333, 0.3578], ["H", 0.6667, 0.6667, 0.3578], ["H", 0.8333, 0.0, 0.3578], ["H", 0.6667, 0.1667, 0.3578], ["H", 0.8333, 0.5, 0.3578], ["H", 0.0, 0.8333, 0.3578], ["H", 0.0, 0.3333, 0.3578], ["Si", 0.0002, 0.4998, 0.0002], ["Si", 0.1675, 0.8333, 0.998], ["Si", 0.001, 0.0013, 0.0008], ["Si", 0.1659, 0.333, 0.9998], ["Si", 0.3387, 0.6704, 0.9979], ["Si", 0.3307, 0.1675, 0.9996], ["Si", 0.5021, 0.5034, 0.9987], ["Si", 0.6682, 0.8362, 0.0012], ["Si", 0.5018, 0.0037, 0.0012], ["Si", 0.6657, 0.3332, 0.0008], ["Si", 0.8311, 0.6652, 0.0005], ["Si", 0.8313, 0.1651, 0.9994], ["C", 0.1693, 0.6679, 0.0128], ["C", 0.3317, 0.001, 0.0137], ["C", 0.166, 0.1677, 0.0148], ["C", 0.3338, 0.5012, 0.0127], ["C", 0.5009, 0.8352, 0.0147], ["C", 0.4982, 0.3344, 0.0135], ["C", 0.6666, 0.6676, 0.0146], ["C", 0.8352, 0.0015, 0.0147], ["C", 0.6681, 0.1686, 0.0148], ["C", 0.8339, 0.5006, 0.0145], ["C", 0.0006, 0.8329, 0.0133], ["C", 0.9994, 0.3328, 0.0136], ["Si", 0.1678, 0.6673, 0.0568], ["Si", 0.3325, 1.0, 0.0572], ["Si", 0.1665, 0.1669, 0.0578], ["Si", 0.3334, 0.5004, 0.0569], ["Si", 0.4997, 0.8331, 0.0576], ["Si", 0.4991, 0.3334, 0.0572], ["Si", 0.6664, 0.6664, 0.0576], ["Si", 0.8337, 0.0003, 0.0577], ["Si", 0.6672, 0.167, 0.0577], ["Si", 0.8335, 0.5001, 0.0576], ["Si", 0.0003, 0.833, 0.0573], ["Si", 0.9997, 0.3329, 0.0573], ["C", 0.1667, 0.5, 0.0719], ["C", 0.3333, 0.8333, 0.0719], ["C", 0.1667, 1.0, 0.0719], ["C", 0.3333, 0.3333, 0.0719], ["C", 0.5, 0.6667, 0.0719], ["C", 0.5, 0.1667, 0.0719], ["C", 0.6667, 0.5, 0.0719], ["C", 0.8333, 0.8333, 0.0719], ["C", 0.6667, 1.0, 0.0719], ["C", 0.8333, 0.3333, 0.0719], ["C", 0.0, 0.6667, 0.0719], ["C", 0.0, 0.1667, 0.0719], ["Si", 0.1667, 0.5, 0.1153], ["Si", 0.3333, 0.8333, 0.1153], ["Si", 0.1667, 1.0, 0.1153], ["Si", 0.3333, 0.3333, 0.1153], ["Si", 0.5, 0.6667, 0.1153], ["Si", 0.5, 0.1667, 0.1153], ["Si", 0.6667, 0.5, 0.1153], ["Si", 0.8333, 0.8333, 0.1153], ["Si", 0.6667, 1.0, 0.1153], ["Si", 0.8333, 0.3333, 0.1153], ["Si", 0.0, 0.6667, 0.1153], ["Si", 0.0, 0.1667, 0.1153], ["C", 0.1667, 0.6667, 0.1297], ["C", 0.3333, 0.0, 0.1297], ["C", 0.1667, 0.1667, 0.1297], ["C", 0.3333, 0.5, 0.1297], ["C", 0.5, 0.8333, 0.1297], ["C", 0.5, 0.3333, 0.1297], ["C", 0.6667, 0.6667, 0.1297], ["C", 0.8333, 0.0, 0.1297], ["C", 0.6667, 0.1667, 0.1297], ["C", 0.8333, 0.5, 0.1297], ["C", 0.0, 0.8333, 0.1297], ["C", 0.0, 0.3333, 0.1297], ["Si", 0.1667, 0.6667, 0.1729], ["Si", 0.3333, 0.0, 0.1729], ["Si", 0.1667, 0.1667, 0.1729], ["Si", 0.3333, 0.5, 0.1729], ["Si", 0.5, 0.8333, 0.1729], ["Si", 0.5, 0.3333, 0.1729], ["Si", 0.6667, 0.6667, 0.1729], ["Si", 0.8333, 0.0, 0.1729], ["Si", 0.6667, 0.1667, 0.1729], ["Si", 0.8333, 0.5, 0.1729], ["Si", 0.0, 0.8333, 0.1729], ["Si", 0.0, 0.3333, 0.1729], ["C", 1.0, 0.5, 0.1872], ["C", 0.1667, 0.8333, 0.1872], ["C", 0.0, 0.0, 0.1872], ["C", 0.1667, 0.3333, 0.1872], ["C", 0.3333, 0.6667, 0.1872], ["C", 0.3333, 0.1667, 0.1872], ["C", 0.5, 0.5, 0.1872], ["C", 0.6667, 0.8333, 0.1872], ["C", 0.5, 1.0, 0.1872], ["C", 0.6667, 0.3333, 0.1872], ["C", 0.8333, 0.6667, 0.1872], ["C", 0.8333, 0.1667, 0.1872], ["Si", 1.0, 0.5, 0.2305], ["Si", 0.1667, 0.8333, 0.2305], ["Si", 0.0, 0.0, 0.2305], ["Si", 0.1667, 0.3333, 0.2305], ["Si", 0.3333, 0.6667, 0.2305], ["Si", 0.3333, 0.1667, 0.2305], ["Si", 0.5, 0.5, 0.2305], ["Si", 0.6667, 0.8333, 0.2305], ["Si", 0.5, 1.0, 0.2305], ["Si", 0.6667, 0.3333, 0.2305], ["Si", 0.8333, 0.6667, 0.2305], ["Si", 0.8333, 0.1667, 0.2305], ["C", 0.1667, 0.6667, 0.245], ["C", 0.3333, 0.0, 0.245], ["C", 0.1667, 0.1667, 0.245], ["C", 0.3333, 0.5, 0.245], ["C", 0.5, 0.8333, 0.245], ["C", 0.5, 0.3333, 0.245], ["C", 0.6667, 0.6667, 0.245], ["C", 0.8333, 0.0, 0.245], ["C", 0.6667, 0.1667, 0.245], ["C", 0.8333, 0.5, 0.245], ["C", 0.0, 0.8333, 0.245], ["C", 0.0, 0.3333, 0.245], ["H", 0.1667, 0.6667, 0.2695], ["H", 0.3333, 0.0, 0.2695], ["H", 0.1667, 0.1667, 0.2695], ["H", 0.3333, 0.5, 0.2695], ["H", 0.5, 0.8333, 0.2695], ["H", 0.5, 0.3333, 0.2695], ["H", 0.6667, 0.6667, 0.2695], ["H", 0.8333, 0.0, 0.2695], ["H", 0.6667, 0.1667, 0.2695], ["H", 0.8333, 0.5, 0.2695], ["H", 0.0, 0.8333, 0.2695], ["H", 0.0, 0.3333, 0.2695], ["O", 0.2996, 0.9459, 0.7927], ["Nb", 0.5534, 0.7303, 0.8087], ["O", 0.1499, 0.6546, 0.8391], ["O", 0.3578, 0.6847, 0.96], ["Hf", 0.1533, 0.2891, 0.7458], ["O", 0.1921, 0.4824, 0.7256], ["Hf", 0.8537, 0.0219, 0.6934], ["Hf", 0.3711, 0.8687, 0.9338], ["O", 0.4923, 0.6676, 0.7196], ["O", 0.8819, 0.3356, 0.8456], ["O", 0.6609, 0.5466, 0.7753], ["Nb", 0.0215, 0.8275, 0.6967], ["O", 0.9024, 0.1295, 0.7706], ["O", 0.8258, 0.3845, 0.9069], ["O", 0.8226, 0.15, 0.9622], ["O", 0.8551, 0.6604, 0.6658], ["Hf", 0.5591, 0.6839, 0.93], ["Hf", 0.4993, 0.9787, 0.8135], ["Hf", 0.343, 0.9912, 0.7462], ["Nb", 0.1162, 0.8066, 0.8133], ["O", 0.1785, 0.4209, 0.8386], ["O", 0.6415, 0.576, 0.9055], ["O", 0.516, 0.5228, 0.9611], ["O", 0.8137, 0.3101, 0.7231], ["Hf", 0.7315, 0.5766, 0.8164], ["O", 0.0022, 0.8806, 0.7983], ["Hf", 0.8712, 0.9752, 0.8033], ["Hf", 0.9723, 0.2319, 0.8703], ["O", 0.337, 0.2716, 0.8432], ["O", 0.1606, 0.9528, 0.7259], ["Hf", 0.0198, 0.472, 0.8111], ["O", 0.1352, 0.9992, 0.9086], ["O", 0.0205, 0.1528, 0.7174], ["Hf", 0.2749, 0.615, 0.8685], ["Hf", 0.2874, 0.6403, 0.7589], ["O", 0.6592, 0.4259, 0.8487], ["O", 0.1711, 0.3494, 0.6636], ["O", 0.3939, 0.0084, 0.9023], ["O", 0.7997, 0.8479, 0.9162], ["O", 0.8282, 0.662, 0.9624], ["O", 0.4055, 0.558, 0.7834], ["O", 0.3076, 0.1685, 0.9618], ["O", 0.6836, 0.0014, 0.7198], ["O", 0.7624, 0.1241, 0.8863], ["Hf", 0.721, 0.4704, 0.9296], ["O", 0.4964, 0.5359, 0.8316], ["O", 0.1824, 0.9203, 0.8486], ["O", 0.981, 0.4843, 0.6646], ["O", 0.9805, 0.6594, 0.7169], ["O", 0.6649, 0.8496, 0.6663], ["Hf", 0.3202, 0.4942, 0.6897], ["O", 0.0106, 0.003, 0.9624], ["O", 0.8436, 0.8266, 0.7154], ["O", 0.5059, 0.1116, 0.8471], ["O", 0.152, 0.8378, 0.6654], ["O", 0.6608, 0.3414, 0.6654], ["O", 0.6633, 0.4941, 0.7139], ["O", 0.9813, 0.1105, 0.837], ["Hf", 0.6878, 0.264, 0.8706], ["O", 0.9841, 0.9706, 0.6653], ["Nb", 0.2992, 0.379, 0.812], ["O", 0.335, 0.3448, 0.7188], ["O", 0.664, 0.3392, 0.9639], ["O", 0.3003, 0.2722, 0.9007], ["O", 0.4918, 0.9848, 0.6651], ["O", 0.1017, 0.4306, 0.8913], ["Nb", 0.7664, 0.1906, 0.7568], ["O", 0.1386, 0.6631, 0.7806], ["O", 0.6807, 0.9688, 0.8162], ["O", 0.4731, 0.1609, 0.7238], ["O", 0.5548, 0.3047, 0.8984], ["O", 0.9909, 0.1467, 0.9118], ["Hf", 0.9689, 0.8324, 0.9314], ["O", 0.3496, 0.8232, 0.7281], ["O", 0.5721, 0.0941, 0.7736], ["O", 0.4146, 0.5712, 0.8922], ["O", 0.9989, 0.4968, 0.9628], ["O", 0.2273, 0.7021, 0.9038], ["O", 0.8445, 0.1566, 0.664], ["O", 0.5, 0.0073, 0.9643], ["Hf", 0.8383, 0.4762, 0.6945], ["O", 0.4814, 0.4811, 0.6654], ["O", 0.9365, 0.6498, 0.9118], ["O", 0.4457, 0.7689, 0.8402], ["Hf", 0.5094, 0.8589, 0.6953], ["O", 0.3541, 0.6755, 0.6655], ["O", 0.1693, 0.8324, 0.9596], ["Hf", 0.3065, 0.0856, 0.8765], ["Hf", 0.0354, 0.5335, 0.9197], ["O", 0.6737, 0.8418, 0.9639], ["O", 0.141, 0.4143, 0.7825], ["Hf", 0.669, 0.6648, 0.7378], ["O", 0.8431, 0.3431, 0.7839], ["O", 0.1639, 0.3176, 0.9616], ["O", 0.7407, 0.7655, 0.8278], ["O", 0.4469, 0.8054, 0.7834], ["O", 0.3451, 0.1743, 0.6644], ["O", 0.2486, 0.2405, 0.7817], ["O", 0.9281, 0.6107, 0.8147], ["Hf", 0.4823, 0.3072, 0.6953], ["Hf", 0.7681, 0.0178, 0.9268], ["O", 0.5494, 0.8641, 0.9158], ["Nb", 0.1743, 0.1837, 0.9342], ["Hf", 0.4882, 0.4351, 0.8759], ["O", 0.6954, 0.81, 0.773]]}, "definitions": "The barrier for holes is the channel's valence edge less the insulator's, and that for electrons is the insulator's conduction edge less the channel's. By our own rule, the glass's valence edge passes over one filled level for every 20 anions, which in oxides usually puts it 0.2 to 0.7 eV under the highest, and with nitrogen can put it further. Its conduction edge passes over up to as many empty levels that are spread over fewer than ten atoms.", "run_times": ["r²SCAN and HSE06 on the channel's crystal (8 atoms): 8 s on 16 vCPUs (Intel Xeon).", "melt, quench and vibrations of the glass with PET-MAD, 6 runs (93 atoms): 2,270 to 2,633 s each on 4 vCPUs (AMD EPYC).", "r²SCAN relaxation of the glass in the DFT code, 6 runs (93 atoms): 191 to 855 s each on 16 vCPUs (AMD EPYC, Intel Xeon).", "levels of the glass in the DFT code, once with HSE06 and twice with dielectric-dependent PBE0, 6 runs (93 atoms): 351 to 581 s each on 16 vCPUs (AMD EPYC).", "melt and quench of the insulator on the channel with PET-MAD, 10 runs (273 atoms): 1,448 to 2,198 s each on 16 vCPUs (AMD EPYC).", "r²SCAN relaxation of the stack in the DFT code, 10 runs (369 atoms): 221 to 509 s each on 16 vCPUs (AMD EPYC, Intel Xeon)."]}